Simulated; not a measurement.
{"material": "amorphous Si oxynitride with 19% N", "nominal_atomic_percent": {"N": 12.28, "O": 52.34, "Si": 35.38}, "how_its_cells_were_made": "The learned potential PET-MAD-S 1.6 cooled 6 melts of about 98 atoms (starting temperature 3900 to 4500 K) at 86 to 99 K/ps, with its pressure corrected to DFT's, to 45% of their starting temperature, and then to 300 K in a few ps. VASP, in r²SCAN+rVV10 without spin, then relaxed each glass's atoms and volume at 0 K. Springs kept the hot anions from pairing. So fast a quench leaves more disorder than a real glass has, and the composition may really crystallise or unmix.", "cell": "Number 6 of 6. One cell's values scatter about the glass's.", "atoms_in_the_cell": {"N": 12, "O": 50, "Si": 34}, "structure": {"method": "A learned potential's quench, last relaxed in r²SCAN+rVV10 by our DFT code.", "cubic_cell_side_angstrom": 10.689, "positions_angstrom": {"N": [[0.86, 7.44, 10.16], [3.13, 9.77, 5.45], [3.63, 1.09, 0.3], [7.94, 0.67, 4.76], [4.41, 8.74, 3.56], [0.37, 9.23, 5.53], [7.12, 9.98, 7.31], [7.21, 9.47, 2.73], [7.49, 7.14, 7.39], [6.59, 7.35, 1.68], [7.5, 3.27, 4.69], [5.3, 0.08, 9.48]], "O": [[3.16, 4.27, 9.96], [4.89, 9.45, 1.16], [9.67, 4.16, 8.26], [3.08, 9.07, 10.06], [10.65, 2.68, 6.37], [0.62, 6.2, 3.82], [10.24, 6.09, 1.35], [2.09, 5.57, 1.17], [7.98, 0.39, 9.61], [3.57, 3.33, 1.74], [0.78, 0.98, 4.33], [0.83, 3.64, 3.88], [9.04, 7.52, 3.06], [6.89, 4.31, 7.15], [9.14, 8.66, 0.77], [5.2, 6.1, 7.4], [5.61, 8.29, 5.93], [2.58, 2.45, 5.85], [9.58, 2.22, 3.07], [6.8, 6.07, 9.95], [5.01, 3.34, 5.57], [4.63, 5.7, 0.86], [4.38, 2.49, 8.59], [8.59, 3.36, 0.01], [6.83, 8.63, 9.58], [6.83, 1.8, 6.92], [1.4, 1.93, 1.96], [9.71, 9.99, 3.3], [6.86, 4.59, 1.44], [6.05, 2.58, 10.62], [9.26, 0.73, 7.37], [1.73, 2.82, 8.24], [3.56, 0.8, 3.01], [3.34, 7.12, 5.95], [9.16, 4.97, 5.87], [0.35, 4.44, 10.3], [3.02, 6.74, 8.69], [3.32, 4.56, 7.24], [1.83, 8.76, 7.79], [8.93, 5.03, 3.3], [1.7, 9.63, 3.08], [10.25, 1.84, 9.53], [9.12, 7.27, 9.37], [8.11, 8.75, 5.21], [0.91, 5.03, 6.23], [10.25, 9.8, 9.39], [7.29, 2.11, 2.2], [2.94, 4.83, 4.65], [6.88, 5.86, 5.1], [1.46, 0.47, 7.18]], "Si": [[4.16, 8.42, 5.26], [4.91, 1.68, 9.93], [8.1, 4.84, 4.65], [1.64, 9.68, 6.45], [10.25, 4.22, 6.76], [5.67, 8.72, 2.37], [3.12, 3.49, 8.6], [1.29, 4.98, 4.63], [6.79, 10.14, 8.99], [7.25, 3.11, 0.9], [4.16, 10.14, 10.61], [9.49, 0.51, 8.98], [6.64, 5.85, 6.73], [3.49, 3.74, 5.7], [0.43, 10.02, 4.11], [3.16, 10.02, 3.69], [1.36, 2.0, 6.84], [8.09, 8.21, 1.93], [6.54, 3.13, 6.09], [9.88, 3.44, 9.72], [8.08, 2.04, 3.65], [0.48, 2.17, 3.3], [3.02, 1.76, 1.77], [2.16, 8.06, 9.19], [0.75, 5.88, 0.3], [7.53, 7.25, 9.09], [10.04, 8.35, 10.13], [7.87, 0.62, 6.51], [6.23, 5.94, 0.8], [7.12, 8.53, 6.45], [3.65, 6.29, 7.3], [9.95, 6.22, 2.92], [8.25, 9.85, 4.02], [3.39, 4.68, 0.83]]}}, "density": {"method": "The volume that VASP's r²SCAN+rVV10 gave after the learned potential's quench.", "known_error": "It was 4% from the measured density (root mean square) in 45 oxide glasses and dense films.", "g_per_cm3": 2.61}, "thermal_conductivity": {"method": "Calculated by the harmonic theory of Allen and Feldman, in r²SCAN+rVV10 without spin, by our plane-wave PAW DFT code. That relaxed the cell's atoms again at its volume, to 0.003 eV/Å, and found its force constants by perturbation theory, at 500 eV and Γ. They were interpolated to 4×4×4 wavevectors, with the long-ranged forces of the Born charges. A mode's diffusivity sums its couplings to the others by the heat flux, and we gave that sum's delta function a Gaussian's standard deviation of 1.7 meV, which is four spacings of the lower half of the modes. The modes have Bose–Einstein statistics, and the structure is frozen at every temperature. Anharmonicity, the long free paths of sound waves, any electrons' heat and a film's interfaces are left out.", "known_error": "It usually reads low, and it failed its check on films. For about 55 bulk oxide glasses at room temperature, it gave a median 0.8 of the measured value, and 0.65 to 1.1 for eight in ten. About a quarter of those were measured as diffusivities, which we multiplied by our own heat capacities. For 19 oxide and nitride films the median was 0.8 too, but that range was 0.5 to 1.6, and it predicted the changes between one laboratory's films no better than assuming none. In–Zn and In–Ga–Zn oxides read 0.45 to 0.75, and no oxide of Hf or Zr could be checked. Other temperatures are nearly unchecked, and the cold values can be much lower still, as Si₃N₄'s was at 100 K.", "at_300_k_w_per_m_k": 1.1, "along_x_y_and_z_at_300_k_w_per_m_k": [1.15, 1.15, 1.02], "by_temperature_w_per_m_k": {"100 K": 0.473, "150 K": 0.705, "200 K": 0.876, "250 K": 1.0, "300 K": 1.1, "400 K": 1.24, "500 K": 1.33, "600 K": 1.38}}, "dielectric_response": {"method": "Perturbation theory in r²SCAN+rVV10 by our DFT code, on a shifted 2×2×2 mesh, with the ions' part from the harmonic modes at Γ. One soft mode can dominate that part in a cell.", "known_error": "These weren't themselves checked against measurements. In 356 oxide cells both constants were a median 2% above those of a method in VASP, whose static constant erred by about 25% against measured oxides. That one was 1.6 to 1.8 times too high for five of nine films with much La or Zr, and only 0.4 to 0.6 of the four highest measured constants, those of Nb₂O₅, SrTa₂O₆, LaLuO₃ and a bismuth borate.", "electronic_dielectric_constant": 2.6, "static_dielectric_constant": 5.0, "mean_born_charges_e": {"N": -2.03, "O": -1.73, "Si": 3.26}}, "run_times": ["r²SCAN+rVV10 relaxation, perturbation theory with a field and Allen–Feldman sums in our DFT code (96 atoms): 311 s on 16 vCPUs (AMD EPYC)."]}